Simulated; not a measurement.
{"formula": "Mg2Pd8Bi", "space_group": "C2/m", "property": "optical response and colour of a metal", "method": {"name": "r²SCAN", "program": "dft", "known_error": "In our tests on 21 metals, its reflectance near 633 nm missed the measured one by 4 percentage points in the median, but by 19 to 28 in copper, TiN and AuAl₂, and in an earlier test by 38 in VN."}, "notes": ["The spectrum is that of independent particles, without local fields or spin–orbit coupling. The free electrons' damping isn't calculated, but taken as 0.1 eV. The transitions between bands are smeared by 0.1 eV, and their lifetimes, which would smooth peaks and dips, are left out.", "A reflectance is a flat surface's at normal incidence, and the colour is that of its mirror reflection in daylight. They and ε are means over polarisations. The film is free-standing and has that mean ε, and the sunlight is AM1.5G. The sphere is far smaller than the wavelength, and a value for a range is a mean over photon energy.", "The lowest plasmon is taken as the first energy at which ε₁ rises through zero with an ε₂ under 2, or under 5 if that zero is sharp."], "values": {"unscreened_plasma_energy_of_free_electrons_eV": 4.01, "least_unscreened_plasma_energy_over_polarisations_eV": 3.26, "polarisation_of_plasmon_and_onset": "in the direction in which the crystal conducts best", "lowest_plasmon_eV": null, "interband_onset_eV": null, "reflectance_percent": {"450 nm": 55, "550 nm": 59, "633 nm": 62, "650 nm": 62}, "permittivity_at_633_nm": {"ε1": -7.8, "ε2": 19}, "interband_ε2": {"0.5 eV": 95, "0.75 eV": 57, "1 eV": 41, "1.25 eV": 29, "1.5 eV": 25, "2 eV": 18, "3 eV": 10, "5 eV": 6.0}, "plasmonic_quality_−ε1/ε2_at_633_nm": 0.42, "colour_CIELAB": {"L*": 81, "a*": 0, "b*": 4, "C*": 4}, "sunlight_absorbed_by_an_opaque_piece_percent": 35, "daylight_through_a_10_nm_film_percent": 26, "width_of_hyperbolic_range_eV": 0.0, "absorption_of_a_small_sphere_in_water_um2_per_um3": {"400 to 700 nm": 19, "700 to 1350 nm": 4.8}, "mean_interband_ε2_from_800_to_2500_nm": 45}, "structure": {"cell": {"a": 14.257, "b": 4.103, "c": 6.229, "beta": 104.86}, "sites": [["Mg", "4i", 0.279, 0, 0.3466], ["Pd", "4i", 0.0961, 0, 0.4636], ["Pd", "4i", 0.1805, 0, 0.916], ["Pd", "4i", 0.3503, 0, 0.7937], ["Pd", "4i", 0.4576, 0, 0.2754], ["Bi", "2a", 0, 0, 0]], "relaxed_in": "r²SCAN", "starting_structure": "a calculated one from the Alexandria database"}, "ground_state": {"method": "r²SCAN", "program": "dft", "energy_above_hull_meV_per_atom": 26, "magnetic_order": "none"}, "notes_on_the_results": {"notes": ["The free electrons' plasma energy is 4.01 eV (4.7 at 9° from c, 3.9 nearly perpendicular to the bc plane and 3.3 along b). The plasmon is given for light polarised in the direction in which the crystal conducts best. That polarisation's ε₁ first rises through zero at 8.04 eV, but with an ε₂ of 2.7 that is too damped to count as a plasmon. With such a loss a zero counts only if its width is under a fifth of its energy, and this one's width is more than that energy. That polarisation has no plasmon up to 24 eV.", "For light polarised in the direction in which the crystal conducts best, the ε₂ of the transitions between bands is already over 1 at 0.3 eV, the lowest energy that is looked at, so no onset is given.", "At 633 nm, depending on the polarisation, the reflectance runs from 60 to 63%, a contrast of 3 points.", "The absorption of a small sphere of it in water has no strong, clear peak between 0.5 and 5 eV, but rises to 77 μm² per μm³ by 5 eV. The sphere's plasmon needs ε₁ near −3.5 and a small ε₂.", "From 7.17 eV to 8 eV, the highest that is looked at, ε₁ is negative for one polarisation and positive for another. But to count as hyperbolic it has to be larger in size than ε₂ in both, and no such range is 0.05 eV wide. Within that stretch it comes nearest at 7.56 eV, where ε is −0.18 + 3.1i at 19° from c and 0.27 + 2.9i along b."]}, "run_times": {"this_property": ["r²SCAN single point with independent-particle optics (11 atoms, 405 k-points, 185 bands, k·p interpolation between the k-points): 1.8 min on 16 vCPUs (AMD EPYC)."]}}